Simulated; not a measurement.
{"formula": "BaSr4O5", "space_group": "C2/m", "property": "vacancy", "of": {"defect": "Ba vacancy", "charge": 0}, "method": {"name": "r²SCAN supercell, relaxed in a fixed cell", "program": "dft", "known_error": "In 25 pure metals the vacancy's energy was 0.3 eV from the measured one on average and up to 1.1 eV off, and five vacancies other than O's in compounds with a gap were 0.2 to 1.1 eV too low; no alloy or metallic compound was checked, and of magnetic compounds only two oxides, whose O vacancies were 0.3 and 0.9 eV too high."}, "notes": ["It is in a supercell of 80 atoms that repeats every 11.7 Å.", "In the compound the chemical potential of Ba is at most its element's, and wherever it is lower, the vacancy costs less by as much.", "Only the neutral defect was calculated, though in a crystal with a gap a charged one may cost less.", "The remaining notes are on the crystal's structure and ground state.", "The gap in r²SCAN is typically 20 to 30% too narrow, by our tests."], "caution": "Some of these results are doubtful; see the notes after them.", "values": {"formation_energy_with_its_atom_put_in_its_element_eV": 7.44, "the_same_with_no_atom_moved_eV": 8.83, "element_as": "bcc Ba (space group Im-3m)", "change_of_net_moment_muB": null}, "structure": {"cell": {"a": 12.295, "b": 3.698, "c": 9.095, "beta": 119.55}, "sites": [["Ba", "2a", 0, 0, 0], ["Sr", "4i", 0.1982, 0, 0.7963], ["Sr", "4i", 0.399, 0, 0.5952], ["O", "2c", 0, 0, 0.5], ["O", "4i", 0.2038, 0, 0.309], ["O", "4i", 0.3943, 0, 0.108]], "relaxed_in": "r²SCAN", "starting_structure": "a calculated one from the Alexandria database"}, "ground_state": {"method": "r²SCAN", "program": "dft", "energy_above_hull_meV_per_atom": 17, "magnetic_order": "none"}, "notes_on_the_results": {"notes": ["Relaxing moves the nearest atoms: 6 O by 0.17 Å outwards on average.", "It has no moment. A state with 2.0 μB lies 0.07 eV lower in this cell. It was set aside, since it lies higher once each has its estimated correction for band filling. That estimate is rough for such a vacancy, so its moment is unsure. The crystal's gap in r²SCAN is 3.41 eV, and the vacancy leaves 2.0 holes in the valence band or near it. Electrons or holes crowd the band of so small a cell, and an estimate of that, 0.20 eV, has been taken off the energy. Even so, the vacancy's energy can lie 0.5 eV from a lone one's.", "Many real oxides, nitrides and halides trap a hole on one or two anions beside a cation's vacancy, and a functional without exact exchange tends to spread it. So such a vacancy's empty levels may lie much deeper in the gap, and nothing here shows that it is a shallow acceptor.", "A learned potential (PET-OMat) gave DFT its first guess, and found no other low minimum by pushing the atoms around this vacancy. Four further starting structures for DFT had a new bond between two of the vacancy's anions. Those gave no clearly lower form. Also relaxed: the same site from a starting structure with bonded anions, 0.54 eV higher (its largest move is O's 2.91 Å and its shortest new contact is O–O at 1.48 Å); the same site from a starting structure with bonded anions, 0.58 eV higher (its largest move is O's 2.99 Å and its shortest new contact is O–O at 1.48 Å); the same site from a starting structure with bonded anions, 1.07 eV higher (its largest move is O's 1.12 Å, its shortest new contact is O–O at 1.53 Å and its highest filled level lies about 0.3 eV above the valence band); the same site from a starting structure with bonded anions, 1.64 eV higher."]}, "run_times": {"this_property": ["The learned potential PET-OMat, relaxations of a supercell with a vacancy (79 atoms, 1 defect position): 32 s on 16 vCPUs (AMD EPYC).", "r²SCAN relaxation in a fixed cell, 7 runs (4 k-points): from 21 s (79 atoms, 4 steps) to 68 s (79 atoms, 15 steps) on 16 vCPUs (AMD EPYC), summing to 4.6 min.", "r²SCAN single point, 12 runs (79 atoms): from 9 s (4 k-points) to 33 s (4 k-points, spin-polarised) on 16 vCPUs, summing to 5.3 min.", "r²SCAN single point, 2 runs (10 atoms): 9 s (32 k-points) and 18 s (96 k-points) on 4 vCPUs (AMD EPYC).", "Together these used 2.8 vCPU-hours.", "Its runs, timed or not, include those on the perfect crystal, but not any shared ones behind its element's energy."]}}